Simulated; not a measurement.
{"formula": "BaNd2CuO5", "space_group": "P4/mbm", "property": "relaxed structure and ground state", "method": {"name": "B3LYP", "program": "our DFT code", "in_general": "The crystal is relaxed with density functional theory in our DFT code, a plane-wave PAW code, using B3LYP, a hybrid functional that was fitted to molecules, with a fifth of exact exchange, with spin. DFT starts from a learned potential's guess (PET-MAD or PET-OMat) where that lies near the starting structure, and from the starting structure too where the guess goes far. A few collinear magnetic orders are tried wherever a moment survives, and the relaxation keeps the starting symmetry unless such an order lowers it. All this is at 0 K, for perfectly ordered crystals, without zero-point energy, spin–orbit coupling, a Hubbard U or long-range dispersion forces. Here r²SCAN relaxes each crystal first and searches its magnetic orders. B3LYP then relaxes it again on a coarser k-mesh, and its energy is corrected to the usual mesh by the change that r²SCAN shows between the two. In HSE06, where we tested it, that leaves an error of about 2 meV per atom in an insulator, and up to 20 in a metal. Where both functionals give a crystal no moments and a gap of over 0.15 eV, and r²SCAN shows that the coarser mesh displaces its structure, that is corrected in the same way.", "caveats": ["Holding 4f in the core can leave false steps in formation energy against La and Lu, which keep it in the valence. We haven't measured them in B3LYP. A frozen 4f shell overstates the lanthanides' contraction. In our r²SCAN tests against measured cells, insulators' volumes were typically 2% too large with Pr or Nd and 1 to 2% too small with Dy to Tm, against 0.5% too large with Y, La or Lu.", "Our PAW files hold the 4f electrons of Nd in the core, as those of a trivalent ion, so its 4f moments and levels are left out unless a method treats that shell by name."]}, "notes": ["Nd is calculated as trivalent, with its 4f electrons held in the core, so their moment and levels are left out. Its PAW file is pslibrary's, regenerated by Quantum ESPRESSO 7.5's atomic code with an added f projector that was set by agreement with VASP.", "Holding 4f in the core can leave false steps in formation energy against La and Lu, which keep it in the valence. We haven't measured them in B3LYP. A frozen 4f shell overstates the lanthanides' contraction. In our r²SCAN tests against measured cells, insulators' volumes were typically 2% too large with Pr or Nd and 1 to 2% too small with Dy to Tm, against 0.5% too large with Y, La or Lu."], "structure": {"cell": {"a": 6.789, "c": 5.891}, "sites": [["Ba", "2a", 0, 0, 0], ["Nd", "4h", 0.1739, 0.6739, 0.5], ["Cu", "2d", 0, 0.5, 0], ["O", "2b", 0, 0, 0.5], ["O", "8k", 0.3617, 0.8617, 0.242]], "relaxed_in": "B3LYP", "starting_structure": "a measured one from the Crystallography Open Database", "before_relaxation": {"space_group": "P4/mbm", "cell": {"a": 6.703, "c": 5.819}, "sites": [["Ba", "2a", 0, 0, 0], ["Nd", "4h", 0.1739, 0.6739, 0.5], ["Cu", "2d", 0, 0.5, 0], ["O", "2b", 0, 0, 0.5], ["O", "8k", 0.362, 0.862, 0.237]]}}, "values": {"volume_Å3_per_atom": 15.08, "density_g_per_cm3": 6.96, "formation_energy_eV_per_atom": -2.831, "band_gap_eV": 3.55, "least_direct_gap_eV": 4.27, "magnetic_order_without_4f_moments": "ferromagnetic", "net_spin_moment_without_4f_moments_μB_per_formula_unit": 1.0, "largest_atomic_spin_moment_without_4f_moments_μB": 0.65}, "measured": ["Measured at an unlisted temperature: a = 6.703 Å and c = 5.819 Å (Monatshefte für Chemie 117, 465, 1986; COD 2002119). The relaxed volume is 3.9% larger. In the measured cell, the relaxed fractional coordinates put every atom within 0.03 Å of its measured place."], "notes_on_the_results": {"notes": ["Relaxed BaNd₂CuO₅: space group P4/mbm, 18 atoms in the primitive cell, 15.08 Å³ per atom, 6.96 g/cm³", "Neighbours: Ba has 10 O (2 at 2.95 and 8 at 2.99 Å). Nd has 8 O (2 at 2.36, 2 at 2.51 and 4 at 2.62 Å). Cu has 4 O at 1.95 Å [CuO₄ square, angles 86 to 94°]. O1 has 4 Nd at 2.51 Å and 2 Ba at 2.95 Å. O2 has 1 Cu at 1.95 Å, 3 Nd (1 at 2.36 and 2 at 2.62 Å) and 2 Ba at 2.99 Å. The shortest Nd–Nd distance is 3.34 Å, Nd–Cu 3.39 Å, Ba–Cu 3.39 Å and Ba–Nd 3.87 Å.", "Formation energy: −2.831 eV per atom, from bcc Ba (space group Im-3m), double hcp Nd (space group P6_3/mmc), fcc Cu (space group Fm-3m) and O₂ molecules.", "Magnetism: ferromagnetic, with a net moment of 1.00 μB per formula unit (μ₀M = 0.086 T). The moments within atomic spheres, whose radii are about 0.4 of each atom's shortest bond and so grow with it, are Cu 0.65, O2 0.09 μB. Nd's 4f moment is left out, since its 4f electrons are held in the core. r²SCAN searched the magnetic orders from nine collinear starts, and its best with opposed spins was then relaxed in B3LYP, as were parallel spins. In B3LYP it lies 0.1 meV per Cu below them, which is too little to rank them. In r²SCAN itself, the best order with opposed spins lies 0.2 meV per Cu below parallel spins.", "r²SCAN had relaxed the crystal to 14.61 Å³ per atom.", "Band gap (B3LYP): 3.55 eV, from the top of the valence bands at M in the majority spin to the bottom of the conduction bands at a point near k = (0.3, 0.28, 0.5) in the other. The least direct gap within one spin is 4.27 eV, at a point near k = (0.25, 0.25, 0.33). On this structure r²SCAN's gap is 1.53 eV, and its least direct gap within one spin is 2.39 eV. Here k is in the reciprocal axes of the conventional cell."]}, "run_times": {"this_calculation": ["The learned potential PET-OMat, first guess at the structure, which DFT may not use (18 atoms): 7 s on 4 vCPUs (AMD EPYC).", "Our DFT code, r²SCAN single point, 16 runs: from 5 s (18 atoms, 24 k-points, light settings) to 28 s (36 atoms, 12 k-points, spin-polarised, light settings) on 4 vCPUs, summing to 4.4 min.", "Our DFT code, r²SCAN single point, 2 runs (36 atoms, 72 k-points, spin-polarised): 28 to 70 s each on 16 vCPUs.", "Our DFT code, r²SCAN relaxation (18 atoms, 36 k-points, spin-polarised, 6 steps): 11 s on 16 vCPUs (Intel Xeon).", "Our DFT code, B3LYP single point, 2 runs (18 atoms, 36 k-points, spin-polarised): 3.3 to 4.0 min each on 16 vCPUs (Intel Xeon).", "Our DFT code, B3LYP single point, 2 runs (36 atoms, 18 k-points, spin-polarised): 3.7 to 5.1 min each on 32 vCPUs (Intel Xeon).", "Our DFT code, PBEsol+U single point, 4 runs (spin-polarised): from 7 s (18 atoms, 3×3×3 k-mesh) to 14 s (36 atoms, 8 k-points) on 4 vCPUs (AMD EPYC), summing to 40 s.", "Our DFT code, PBEsol+U search for the lowest filling of the orbitals, 2 runs (spin-polarised, light settings): 5 s (18 atoms, 3×3×3 k-mesh) and 7 s (36 atoms, 8 k-points) on 4 vCPUs (AMD EPYC).", "Our DFT code, B3LYP relaxation (36 atoms, 18 k-points, spin-polarised, 5 steps): 22 min on 32 vCPUs (Intel Xeon).", "Our DFT code, B3LYP relaxation (18 atoms, 36 k-points, spin-polarised, 5 steps): 6.2 min on 16 vCPUs (AMD EPYC).", "Our DFT code, r²SCAN single point with band energies, 3 runs (18 atoms, 144 k-points, spin-polarised): from 12 s (bands at 20 k-points) to 20 s (bands at 44 k-points) on 16 vCPUs (AMD EPYC), summing to 50 s.", "Our DFT code, B3LYP single point with band energies (18 atoms, 36 k-points, bands at 4 k-points, spin-polarised): 6.8 min on 16 vCPUs (Intel Xeon).", "Together these used 23 vCPU-hours."]}}